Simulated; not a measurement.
{"formula": "MnCrO3", "space_group": "P-1", "property": "refractive index and optical absorption", "method": {"name": "r²SCAN+U by independent particles, moved to HSE06's gap, without excitons, local fields, phonons or spin–orbit coupling", "program": "dft", "known_error": "We have no test on magnets, and in our tests on 54 other crystals with direct gaps over 1.2 eV, it missed the refractive index measured below the gap by 3% on average."}, "notes": ["The onsets share the error of HSE06's gap. In our tests on 44 magnetic insulators of 3d metals, HSE06 missed the measured gap, mostly an edge of absorption, by 0.7 eV on average, and was usually too wide.", "Coordinates of k are in the reciprocal axes of the conventional cell.", "The remaining notes are on the crystal's structure and ground state.", "In our tests on oxides, the gap in r²SCAN with a U missed measured ones by 0.5 eV on average, and was about as often too wide as too narrow.", "r²SCAN+U can choose the wrong magnetic order, or give one to a crystal that really has none.", "With a U, an order of the d orbitals can distort a crystal far more than it really does."], "caution": "Some of these results are doubtful; see the notes after them.", "structure": {"cell": {"a": 4.888, "b": 5.025, "c": 5.281, "alpha": 63.41, "beta": 89.2, "gamma": 62.83}, "sites": [["Mn", "2i", 0.1437, 0.2141, 0.4435], ["Cr", "2i", 0.3473, 0.8063, 0.037], ["O", "2i", 0.0512, 0.0017, 0.2532], ["O", "2i", 0.2695, 0.282, 0.7515], ["O", "2i", 0.4193, 0.3362, 0.2302]], "relaxed_in": "r²SCAN+U (U = 1.7 eV on Mn and 1 eV on Cr)", "starting_structure": "a calculated one from the Open Quantum Materials Database"}, "values": {"refractive_index_at_long_wavelengths": 2.34, "electronic_permittivity": 5.5, "refractive_index_at_589_nm": 2.49, "refractive_index_at_589_nm_by_polarisation": {"at 52° from b": 2.23, "at 18° from a": 2.6, "at 5° from c": 2.62}, "birefringence_at_long_wavelengths": 0.287, "birefringence_at_589_nm": 0.391, "abbe_number": 9.2, "onset_of_direct_absorption_at_1_per_μm_eV": 2.89, "onset_above_band_gap_eV": 0.17, "onset_of_direct_absorption_at_10_per_μm_eV": 2.95, "direct_absorption_at_589_nm_per_μm": 0, "efficiency_of_an_ideal_solar_cell_0.5_μm_thick_by_direct_absorption_percent": 5.5}, "ground_state": {"method": "r²SCAN+U", "program": "dft", "energy_above_hull_meV_per_atom": 41, "magnetic_order": "antiferromagnetic", "kind_of_order_is_decided_in_this_method": false}, "notes_on_the_results": {"notes": ["Every transition is moved up by 1.45 eV, which makes the least direct gap 2.89 eV, as in HSE06. The band gap in HSE06 is 2.72 eV, and without phonons nothing is absorbed between the two.", "The transition across r²SCAN+U's least direct gap, at a point near k = (0.04, 0.31, 0.17), is weak: its Kane energy 2|p|²/m is 0.06 eV, as a mean over polarisations. No transition at that point up to 3.0 eV higher has a mean Kane energy of 1 eV. But absorption is strong just above that gap, so the transition across the least direct gap doesn't describe the edge.", "The polarisations' onsets lie close together: their spread, from where one reaches 1 per μm to where all do, is 0.03 eV.", "Up to 10 eV, the mean ε₂, smoothed, has peaks of 2.4 at 3.1 eV, 4.5 at 3.7 eV, 3.5 at 4.7 eV and 6.5 at 6.5 eV.", "Sunlight (AM1.5G) offers 3.8 mA/cm² above the band gap of 2.72 eV, of which a film 500 nm thick on a mirror, with no reflection at its front, absorbs 2.5 by direct transitions. With only the radiative loss of a perfect absorber with that gap, a film's efficiency would be 5.5%. That is as uncertain as the absorption near the edge.", "The shift exceeds the gap that it corrects, so the strength of the absorption near the edge is uncertain. Where that absorption is strong, the index is uncertain too, even at long wavelengths. In a magnet one shift for all transitions is crude, and those within an ion's own shell, which colour many such crystals, are missing.", "The remaining notes are on the crystal's structure and ground state.", "The crystal's relaxation began in space group R-3 with 10 atoms in the primitive cell, and didn't keep that symmetry.", "The magnetic order is undecided, since the states that were compared may fill their orbitals differently.", "Against the structure on which the magnetic orders were first compared, the lowest one's relaxation strains the crystal by up to 6.0% and shifts atoms by up to 0.13 Å."]}, "run_times": {"this_property": ["HSE06 single point with band energies (10 atoms, 80 k-points, bands at 7 k-points, spin-polarised): 44 s on 16 vCPUs (AMD EPYC).", "r²SCAN+U single point with independent-particle optics, 2 runs (10 atoms, 392 k-points, spin-polarised): 80 s (1 k-point for the optics, 33 empty bands) and 8.2 min (45 empty bands) on 16 vCPUs (AMD EPYC).", "Together these used 2.7 vCPU-hours."]}}